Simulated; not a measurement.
{"formula": "SrLaCrO4", "space_group": "I4mm", "property": "piezoelectric response", "method": {"name": "r²SCAN+U (U = 1 eV on Cr), from the Berry phases and stresses of strained cells, the Born charges and the vibrations at Γ, at 0 K, with those charges from Berry phases, and with the electronic permittivity in HSE06, in its magnetic order and averaged over that order's domains", "program": "dft", "known_error": "In our tests of r²SCAN on three crystals like wurtzite, d₃₃ was 2 to 20% from the measured one, and a soft crystal's coefficients, or those whose electrons' and atoms' parts largely cancel, can be much further off; none of those tests was on a magnet."}, "notes": ["Perturbation theory here doesn't take r²SCAN with spin, so the electronic permittivity, on which k² and g rest in part, is HSE06's. In our tests HSE06's electronic permittivity was 5% below the measured one in MnO, and 7 to 25% below PBEsol+U's in four oxides.", "The coefficients are the independent ones of one structural domain, in Voigt's notation, with x along a and y in the plane of a and b. e is for a held strain, and d for a free crystal. Both change sign in the inverted crystal.", "The remaining notes are on the crystal's structure and ground state.", "In our tests on oxides, the gap in r²SCAN with a U missed measured ones by 0.5 eV on average, and was about as often too wide as too narrow.", "r²SCAN+U can choose the wrong magnetic order, or give one to a crystal that really has none."], "values": {"largest_longitudinal_e_C_per_m2": 0.56, "largest_longitudinal_d_pC_per_N": 2.5, "largest_shear_d_pC_per_N": 4.7, "size_of_hydrostatic_d_pC_per_N": 0.3, "largest_longitudinal_g_mV_m_per_N": 18.0, "largest_thickness_coupling_k2_percent": 0.7, "largest_shear_thickness_coupling_k2_percent": 0.9, "largest_clamped_film_e31f_C_per_m2": 0.58, "largest_harvesting_figure_GPa": 1.8, "e_C_per_m2": {"e15": 0.38, "e31": 0.16, "e33": -0.56}, "d_pC_per_N": {"d15": 4.7, "d31": 1.1, "d33": -2.5}, "elastic_constants_GPa": {"C11": 297, "C12": 67.9, "C13": 94.5, "C33": 301, "C44": 80.9, "C66": 76.4}}, "structure": {"cell": {"a": 3.871, "c": 12.416}, "sites": [["Sr", "2a", 0, 0, 0], ["La", "2a", 0, 0, 0.2824], ["Cr", "2a", 0, 0, 0.6387], ["O", "2a", 0, 0, 0.4724], ["O", "2a", 0, 0, 0.804], ["O", "4b", 0, 0.5, 0.1458]], "relaxed_in": "r²SCAN+U (U = 1 eV on Cr)", "starting_structure": "a calculated one, made by putting other elements into a structure from the Materials Project or the Crystallography Open Database and relaxing it with the learned potential PET-OMat"}, "ground_state": {"method": "r²SCAN+U", "program": "dft", "energy_above_hull_meV_per_atom": 0, "magnetic_order": "antiferromagnetic"}, "notes_on_the_results": {"notes": ["The longitudinal e is largest in size along c, at −0.56 C/m². Of that, −0.21 comes from the electrons with the atoms held, and −0.35 from the atoms' shifts, to which the vibration at 357 cm⁻¹ (59% O and 40% Cr, by kinetic energy) gives −0.26.", "A plate's most nearly longitudinal thickness vibration has a coupling k² of up to 0.7%, with the plate's normal along c. Along it, the static permittivity with the cell held is 15.8, and the stiffness against stretching is 301 GPa. A shear thickness vibration's k² is up to 0.9%, with the normal along (x, y, z) = (0.35, 0.35, 0.87). Its motion is along (x, y, z) = (0.64, 0.64, −0.43), with an e of 0.35 C/m² in size and a stiffness at zero field of 88.5 GPa. The static permittivity along that normal is 17.7.", "In a film that its substrate holds in the plane, the transverse coefficient e₃₁,f, which is the charge on its faces for a stretch in the plane, is up to 0.58 C/m² in size, with the film's normal along any direction 60° from c. With that normal, e₃₁,f is −0.58 C/m² for a stretch along (x, y, z) = (−0.50, 0.00, 0.87) if the normal lies between x and z, against +0.01 for one across that. Of the −0.58, −0.17 comes from the electrons with the atoms held, and −0.41 from the atoms' shifts, to which the vibration at 152 cm⁻¹ (44% O, 34% Sr and 18% Cr, by kinetic energy) gives −0.35. The harvesting figure e₃₁,f²/ε is up to 1.8 GPa, with the normal along (x, y, z) = (0.85, 0.00, 0.52), where the film's relative permittivity is 21.5.", "In size, the largest longitudinal d is 2.5 pC/N, along c. The largest voltage coefficient g of a plate with electrodes on its faces, which is d over the free crystal's permittivity, both along its normal, is 18.0 mV m/N, along c. The largest shear coefficient of any cut is 4.7 pC/N in size, with the field along any direction normal to c, and the shear in a plane that contains the field. The hydrostatic coefficient, which is the polarisation that an equal pressure on all sides gives, is 0.3 pC/N in size. For a field along the polar axis, in whichever sense gives the larger result, the least of the three principal strain coefficients is −1.1 pC/N.", "For comparison, the crystal was relaxed again and calculated wholly in PBEsol, with a U of 2.8 eV on Cr. Its volume there is 2.0% smaller. Its gap on the k-mesh is then 2.18 eV. That gives a largest longitudinal e of 0.52 C/m² and d of 2.3 pC/N. That relaxation, and any run in PBEsol with phonons or Berry phases, count in this record's times, but not in its values."]}, "run_times": {"this_property": ["r²SCAN+U finite-difference Γ-point phonons with their ground state (14 atoms, 96 k-points, spin-polarised): 1.9 min on 16 vCPUs (AMD EPYC).", "r²SCAN+U single point with Berry-phase polarisation, 25 runs (14 atoms, spin-polarised): from 7 s (5×5×5 k-mesh) to 38 s (6×6×6 k-mesh) on 16 vCPUs, summing to 7.4 min.", "r²SCAN+U single point with Berry-phase polarisation (14 atoms, 5×5×5 k-mesh, spin-polarised): 16 s on 4 vCPUs (AMD EPYC).", "HSE06 single point (14 atoms, 36 k-points, spin-polarised): 18 s on 16 vCPUs (AMD EPYC).", "HSE06 DFPT permittivity and Born charges with their ground state (14 atoms, 36 k-points, further k-points of its own for the field's response, spin-polarised): 7.5 min on 32 vCPUs (Intel Xeon).", "PBEsol+U single point, 2 runs (14 atoms, spin-polarised): 13 s (75 k-points) and 18 s (200 k-points) on 4 vCPUs (AMD EPYC).", "PBEsol+U relaxation (14 atoms, 75 k-points, spin-polarised, 6 steps): 12 s on 16 vCPUs (AMD EPYC).", "PBEsol+U single point with band energies (14 atoms, 200 k-points, bands at 63 k-points, spin-polarised): 16 s on 16 vCPUs (AMD EPYC).", "PBEsol+U single point with band energies (14 atoms, 200 k-points, bands at 9 k-points, spin-polarised): 25 s on 4 vCPUs (AMD EPYC).", "PBEsol+U DFPT Γ-point phonons, permittivity and Born charges with their ground state (14 atoms, 96 k-points, further k-points of its own for the field's response, spin-polarised): 58 s on 16 vCPUs (AMD EPYC).", "PBEsol+U single point with Berry-phase polarisation, 7 runs (14 atoms, 5×5×5 k-mesh, spin-polarised): 26 to 35 s each on 4 vCPUs (Intel Xeon), summing to 3.8 min.", "Together these used 7.3 vCPU-hours."]}}